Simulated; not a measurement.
{"formula": "Ti2TaZn", "space_group": "P4/mmm", "property": "relaxed structure and formation energy", "method": {"name": "r²SCAN", "program": "dft", "known_error": "On alloys and other crystals with few anions or none in our tests, it missed measured formation enthalpies by 0.05 eV per atom and volumes by 1.5% on average. Its competing phases and elements may have used any of our builds. Put on one zero, their energies agreed within 0.13 meV per atom in nine of ten, but about one magnetic run in fifty ended in another state."}, "notes": ["A learned potential took the relaxation's first steps, and DFT finished it. No distortion of lower symmetry was looked for, except any that an order of spins or orbitals brings, so the crystal may be unstable against one.", "The values with spin–orbit coupling rest on a further run, with no atom moved and the spins started along c. All the others leave it out.", "The hull is built from a list of measured and predicted phases of these elements, in the same method. Most of those were relaxed by a learned potential and then loosely by DFT, which in a few left the potential's cell as it was.", "In our tests the cohesive energies of 22 transition metals missed by 0.4 eV per atom on average, and a compound carries its elements' errors in proportion.", "The states at the Fermi level are averaged over about 0.1 eV.", "The formation energy is relative to ω-Ti (lower in r²SCAN than its usual form), bcc Ta and hcp Zn.", "Our list of phases has no other structure of this formula, so none was compared.", "r²SCAN can give a metal moments that are too large, or that the real one lacks, and can choose the wrong order."], "structure": {"cell": {"a": 3.29, "c": 6.203}, "sites": [["Ti", "2g", 0, 0, 0.2535], ["Ta", "1c", 0.5, 0.5, 0], ["Zn", "1d", 0.5, 0.5, 0.5]], "relaxed_in": "r²SCAN", "before_relaxation": {"source": "a calculated one from the Alexandria database", "space_group": "P4/mmm", "cell": {"a": 3.276, "c": 6.224}, "sites": [["Ti", "2g", 0, 0, 0.2488], ["Ta", "1c", 0.5, 0.5, 0], ["Zn", "1d", 0.5, 0.5, 0.5]]}}, "values": {"formation_energy_eV_per_atom": -0.097, "energy_above_hull_meV_per_atom": 41, "cohesive_energy_eV_per_atom": 4.8, "band_gap_eV": 0.0, "states_at_fermi_level_per_eV_per_atom": 0.71, "unenhanced_sommerfeld_coefficient_mJ_per_K2_per_mol_of_atoms": 1.68, "density_g_per_cm3": 8.46, "volume_Å3_per_atom": 16.79, "magnetic_order": "antiferromagnetic", "kind_of_order_is_decided_in_this_method": true, "net_moment_μB_per_formula_unit": 0.0, "formation_energy_with_spin_orbit_eV_per_atom": -0.099, "band_gap_with_spin_orbit_eV": 0.0, "states_at_fermi_level_with_spin_orbit_per_eV_per_atom": 0.7, "dimensions_of_bonding": 3, "is_polar": false, "nearest_neighbours_Å": {"Ti–Zn": 2.78, "Ti–Ta": 2.81}, "neighbours": {"Ti": "4 Zn at 2.78 Å, 4 Ta at 2.81 Å and 6 Ti (1 at 3.06, 1 at 3.14 and 4 at 3.29 Å)", "Ta": "8 Ti at 2.81 Å, 2 Zn at 3.10 Å and 4 Ta at 3.29 Å", "Zn": "8 Ti at 2.78 Å and 2 Ta at 3.10 Å"}, "shortest_distances_of_other_pairs_Å": {"Zn–Zn": 3.29}, "lowest_mixture_of_other_formulas": [{"formula": "Ti2Zn", "space_group": "I4/mmm", "share_of_atoms": 0.75, "formation_energy_eV_per_atom": -0.18, "structure_is_from": "the Materials Project"}, {"formula": "Ta", "space_group": "P-42_1m", "share_of_atoms": 0.25, "formation_energy_eV_per_atom": -0.01, "lies_below_the_elements_reference": true, "structure_is_from": "the Materials Project"}], "energy_above_that_mixture_meV_per_atom": 41}, "run_times": {"relaxation_and_ground_state": ["The learned potential PET-MAD, first guess at the structure, which DFT may not use (4 atoms): 9 s on 4 vCPUs (AMD EPYC).", "r²SCAN single point, 22 runs: from 5 s (4 atoms, 486 k-points, light settings) to 14 s (8 atoms, 243 k-points, spin-polarised, light settings) on 4 vCPUs (AMD EPYC), summing to 3.5 min.", "r²SCAN single point, 2 runs (8 atoms, 1,728 k-points, spin-polarised): 21 to 22 s each on 16 vCPUs (AMD EPYC).", "r²SCAN relaxation, 3 runs (4 atoms, 512 k-points): from 10 s (6 steps) to 24 s (spin-polarised, 6 steps) on 4 vCPUs (AMD EPYC), summing to 54 s.", "r²SCAN relaxation, 4 runs: from 6 s (4 atoms, 3,150 k-points, 5 steps) to 99 s (8 atoms, 1,728 k-points, spin-polarised, 5 steps) on 16 vCPUs, summing to 2.1 min.", "r²SCAN single point with band energies (8 atoms, 1,728 k-points, bands at 153 k-points, spin-polarised): 24 s on 16 vCPUs (AMD EPYC).", "r²SCAN single point with density of states (8 atoms, 147 k-points, 1,176-point k-mesh for the density of states, spin-polarised): 8 s on 16 vCPUs (AMD EPYC).", "r²SCAN+SOC single point with density of states (8 atoms, 147 k-points, 1,176-point k-mesh for the density of states): 17 s on 16 vCPUs (AMD EPYC).", "Together these used 77 vCPU-minutes."]}}